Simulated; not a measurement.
{"formula": "Cu4Zn3Ga2", "space_group": "R-3m", "property": "electric field gradients and quadrupole couplings", "method": {"name": "r²SCAN", "program": "dft", "known_error": "In our tests on 74 crystals, 83 quadrupole couplings of various elements lay typically 10% from the measured ones, and within 25% four times in five, though small ones can be far off."}, "notes": ["The gradients are for atoms at rest. Vzz is the tensor's principal value of largest size. A coupling is the size of eQVzz/h, for the isotope's tabulated quadrupole moment Q (Stone, IAEA, INDC(NDS)-0833, 2021). A site's number counts its element's sites in the structure's order."], "caution": "Some of these results are doubtful; see the notes after them.", "structure": {"cell": {"a": 4.111, "c": 25.119}, "sites": [["Cu", "6c", 0, 0, 0.0991], ["Cu", "6c", 0, 0, 0.295], ["Zn", "3a", 0, 0, 0], ["Zn", "6c", 0, 0, 0.3986], ["Ga", "6c", 0, 0, 0.1959]], "relaxed_in": "r²SCAN", "starting_structure": "a calculated one from the Alexandria database"}, "values": {"sites": {"Cu1": {"Vzz_1e21_V_per_m2": -0.92, "asymmetry": 0.0, "Vzz_axis": "along c (along its bonds to Ga and Zn)", "isotope": "63Cu", "quadrupole_coupling_size_MHz": 4.88, "highest_NQR_line_MHz": 2.44}, "Cu2": {"Vzz_1e21_V_per_m2": 1.1, "asymmetry": 0.0, "Vzz_axis": "along c (along its bonds to Ga and Zn)", "isotope": "63Cu", "quadrupole_coupling_size_MHz": 5.83, "highest_NQR_line_MHz": 2.91}, "Zn1": {"Vzz_1e21_V_per_m2": -1.53, "asymmetry": 0.0, "isotope": "67Zn", "quadrupole_coupling_size_MHz": 4.51, "highest_NQR_line_MHz": 1.35}, "Zn2": {"Vzz_1e21_V_per_m2": 3.92, "asymmetry": 0.0, "isotope": "67Zn", "quadrupole_coupling_size_MHz": 11.6, "highest_NQR_line_MHz": 3.47}, "Ga": {"Vzz_1e21_V_per_m2": -5.74, "asymmetry": 0.0, "isotope": "69Ga", "quadrupole_coupling_size_MHz": 23.7, "highest_NQR_line_MHz": 11.9}}}, "ground_state": {"method": "r²SCAN", "program": "dft", "energy_above_hull_meV_per_atom": 23, "magnetic_order": "none"}, "notes_on_the_results": {"notes": ["By Löwdin's projections, Cu1's d orbitals hold 9.75 electrons, and dxy + dx²−y² − (dxz + dyz)/2 − dz² is +0.01, with z along the axis of Vzz; Cu2's d orbitals hold 9.80 electrons, and dxy + dx²−y² − (dxz + dyz)/2 − dz² is +0.02, with z along the axis of Vzz. These counts move charge from anions to cations, so they compare only between sites with like neighbours, and to about 0.03 electron. A positive imbalance makes Vzz more positive, but uneven p orbitals, which aren't counted, often outweigh it.", "At Zn1, Zn2 and Ga, a coarser mesh of k-points may change the gradient by up to a quarter, or by 0.04 × 10²¹ V/m² where it is small."]}, "run_times": {"this_property": ["r²SCAN single point with electric field gradients, 2 runs (9 atoms): 14 s (1,728 k-points) and 19 s (3,200 k-points) on 16 vCPUs (AMD EPYC).", "r²SCAN single point (9 atoms, 722 k-points): 31 s on 4 vCPUs (AMD EPYC).", "Together these used 11 vCPU-minutes."]}}